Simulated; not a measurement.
{"formula": "LuRh2", "space_group": "Fd-3m", "property": "relaxed structure and ground state", "method": {"name": "rev-vdW-DF2", "program": "VASP 6.6.1", "in_general": "The crystal is relaxed with density functional theory in VASP, a plane-wave PAW code, using rev-vdW-DF2, a nonlocal van der Waals functional, with spin. DFT starts from a learned potential's guess (PET-MAD or PET-OMat) where that lies near the starting structure, and from the starting structure too where the guess goes far. A few collinear magnetic orders are tried wherever a moment survives, and the relaxation keeps the starting symmetry unless such an order lowers it. All this is at 0 K, for perfectly ordered crystals, without zero-point energy, spin–orbit coupling or a Hubbard U. VASP gives the energies, forces and stresses, and our own optimiser moves the atoms and the cell, with the stress corrected for the finite cutoff."}, "structure": {"origin_choice": 2, "cell": {"a": 7.421}, "sites": [["Lu", "8a", 0.125, 0.125, 0.125], ["Rh", "16d", 0.5, 0.5, 0.5]], "relaxed_in": "rev-vdW-DF2", "starting_structure": "a measured one from the Crystallography Open Database", "before_relaxation": {"space_group": "Fd-3m", "origin_choice": 2, "cell": {"a": 7.416}, "sites": [["Lu", "8a", 0.125, 0.125, 0.125], ["Rh", "16d", 0.5, 0.5, 0.5]]}}, "values": {"volume_Å3_per_atom": 17.03, "density_g_per_cm3": 12.38, "formation_energy_eV_per_atom": -0.735, "band_gap_eV": 0.0, "magnetic_order": "none"}, "measured": ["Measured at an unlisted temperature: a = 7.416 Å (Transactions of the Metallurgical Society of AIME 236, 1509, 1966; COD 1537888). The relaxed volume is 0.2% larger."], "notes_on_the_results": {"notes": ["Relaxed LuRh₂: space group Fd-3m, 6 atoms in the primitive cell, 17.03 Å³ per atom, 12.38 g/cm³", "Neighbours: Lu has 12 Rh at 3.08 Å and 4 Lu at 3.21 Å. Rh has 6 Rh at 2.62 Å and 6 Lu at 3.08 Å [icosahedron].", "Formation energy: −0.735 eV per atom, from hcp Lu (space group P6_3/mmc) and fcc Rh (space group Fm-3m).", "Magnetism: no moments. No lower state came from starting with parallel spins.", "Band gap (rev-vdW-DF2): none, so it is a metal. The density of states at the Fermi level, averaged over about 0.1 eV, is 0.54 per eV per atom."]}, "run_times": {"this_calculation": ["VASP, rev-vdW-DF2 single point, 4 runs (6 atoms): from 35 s (6×6×6 k-mesh, light settings) to 71 s (6×6×6 k-mesh, spin-polarised, light settings) on 16 vCPUs, summing to 3.2 min.", "The learned potential PET-OMat, finite-difference Hessian to precondition DFT's relaxation (6 atoms): 8 s on 4 vCPUs (Intel Xeon).", "VASP, rev-vdW-DF2 relaxation (6 atoms, 6×6×6 k-mesh, 3 steps): 2.4 min on 16 vCPUs (AMD EPYC).", "VASP, rev-vdW-DF2 single point with band energies (6 atoms, 432 k-points, bands at 45 k-points): 93 s on 16 vCPUs (Intel Xeon).", "Together these used 1.9 vCPU-hours."]}}